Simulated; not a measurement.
{"formula": "La3TiSb5", "space_group": "P6_3/mcm", "property": "shifts of the vibrations at Γ with pressure", "method": {"name": "harmonic modes at Γ, from force constants by displacements in r²SCAN+rVV10, in cells with 2% less and more volume, with the shape and atoms relaxed", "program": "The DFT code, with our own scripts for the modes and their slopes", "known_error": "In our only test on a metal, Sb, the slope was nearly twice the measured one, while in 14 insulators without moments, half of 62 measured slopes, all under 10 cm⁻¹ per GPa, were met within 0.4."}, "notes": ["A Grüneisen parameter is −d ln ν/d ln V, and a slope is that times the frequency over the bulk modulus, both at zero pressure and 0 K.", "Under 50 cm⁻¹ neither a Grüneisen parameter nor a slope counts as a value, since a small error in the forces can change them much.", "In our tests, two codes' Grüneisen parameters differed by up to 0.15 for lines above 170 cm⁻¹, and mostly by up to 0.4 for those from 90 to 150, and none under 90 was compared. For a line near 90 cm⁻¹ that pressure softens fast, they were −5.9 and −4.4.", "In our tests on 20 non-magnetic metals in r²SCAN, 1.5 times the k-points along each axis changed the highest line's Grüneisen parameter by 3% or less in 18, and by 10 and 14% in the other two.", "The k-points can move a metal's low modes far: in our tests a denser mesh raised one by half in one metal, and made a large imaginary one real in another.", "The values leave out spin–orbit coupling."], "caution": "Some of these results are doubtful; see the notes after them.", "values": {"highest_mode_slope_cm-1_per_GPa": 5.1, "highest_mode_gruneisen_parameter": 1.47, "least_gruneisen_parameter_of_modes_from_50_cm-1": 0.6, "modes": [{"frequency_cm-1": 39, "symmetry": "A2g", "allowed_in": "neither Raman nor infrared", "gruneisen_parameter": null, "slope_cm-1_per_GPa": null, "kinetic_energy_and_motion": "La 53%, Sb 47%"}, {"frequency_cm-1": 71, "symmetry": "E2u", "allowed_in": "neither Raman nor infrared", "gruneisen_parameter": 1.1, "slope_cm-1_per_GPa": 1.2, "kinetic_energy_and_motion": "La 69%, Sb 30%"}, {"frequency_cm-1": 72, "symmetry": "E1u", "allowed_in": "infrared", "gruneisen_parameter": 1.1, "slope_cm-1_per_GPa": 1.2, "kinetic_energy_and_motion": "Sb 56%, La 32%"}, {"frequency_cm-1": 74, "symmetry": "E2g", "allowed_in": "Raman", "gruneisen_parameter": 1.4, "slope_cm-1_per_GPa": 1.5, "kinetic_energy_and_motion": "Sb 51%, La 49%"}, {"frequency_cm-1": 79, "symmetry": "E2g", "allowed_in": "Raman", "gruneisen_parameter": 2.1, "slope_cm-1_per_GPa": 2.6, "kinetic_energy_and_motion": "La 60%, Sb 40%"}, {"frequency_cm-1": 80, "symmetry": "A2u", "allowed_in": "infrared", "gruneisen_parameter": 2.2, "slope_cm-1_per_GPa": 2.7, "kinetic_energy_and_motion": "Sb 88%"}, {"frequency_cm-1": 81, "symmetry": "B1g", "allowed_in": "neither Raman nor infrared", "gruneisen_parameter": 1.7, "slope_cm-1_per_GPa": 2.1, "kinetic_energy_and_motion": "Sb 100%"}, {"frequency_cm-1": 85, "symmetry": "E1g", "allowed_in": "Raman", "gruneisen_parameter": 0.6, "slope_cm-1_per_GPa": 0.8, "kinetic_energy_and_motion": "Sb 60%, La 40%"}, {"frequency_cm-1": 86, "symmetry": "B2u", "allowed_in": "neither Raman nor infrared", "gruneisen_parameter": 1.5, "slope_cm-1_per_GPa": 2.0, "kinetic_energy_and_motion": "La 58%, Sb 42%"}, {"frequency_cm-1": 88, "symmetry": "B1u", "allowed_in": "neither Raman nor infrared", "gruneisen_parameter": 1.8, "slope_cm-1_per_GPa": 2.5, "kinetic_energy_and_motion": "La 67%, Sb 33%"}, {"frequency_cm-1": 99, "symmetry": "E1u", "allowed_in": "infrared", "gruneisen_parameter": 2.0, "slope_cm-1_per_GPa": 3.0, "kinetic_energy_and_motion": "Sb 55%, La 42%"}, {"frequency_cm-1": 105, "symmetry": "A2u", "allowed_in": "infrared", "gruneisen_parameter": 2.4, "slope_cm-1_per_GPa": 3.9, "kinetic_energy_and_motion": "La 56%, Sb 36%"}, {"frequency_cm-1": 106, "symmetry": "E1g", "allowed_in": "Raman", "gruneisen_parameter": 1.6, "slope_cm-1_per_GPa": 2.7, "kinetic_energy_and_motion": "Sb 94%"}, {"frequency_cm-1": 107, "symmetry": "E2u", "allowed_in": "neither Raman nor infrared", "gruneisen_parameter": 1.7, "slope_cm-1_per_GPa": 2.8, "kinetic_energy_and_motion": "Sb 88%"}, {"frequency_cm-1": 107, "symmetry": "B2g", "allowed_in": "neither Raman nor infrared", "gruneisen_parameter": 0.7, "slope_cm-1_per_GPa": 1.1, "kinetic_energy_and_motion": "La 57%, Sb 43%"}, {"frequency_cm-1": 109, "symmetry": "B1u", "allowed_in": "neither Raman nor infrared", "gruneisen_parameter": 2.1, "slope_cm-1_per_GPa": 3.4, "kinetic_energy_and_motion": "Sb 95%"}, {"frequency_cm-1": 110, "symmetry": "A2g", "allowed_in": "neither Raman nor infrared", "gruneisen_parameter": 2.4, "slope_cm-1_per_GPa": 4.1, "kinetic_energy_and_motion": "Sb 99%"}, {"frequency_cm-1": 117, "symmetry": "A1g", "allowed_in": "Raman", "gruneisen_parameter": 1.4, "slope_cm-1_per_GPa": 2.6, "kinetic_energy_and_motion": "La 97%"}, {"frequency_cm-1": 120, "symmetry": "E2g", "allowed_in": "Raman", "gruneisen_parameter": 1.8, "slope_cm-1_per_GPa": 3.3, "kinetic_energy_and_motion": "Sb 65%, La 35%"}, {"frequency_cm-1": 122, "symmetry": "E2u", "allowed_in": "neither Raman nor infrared", "gruneisen_parameter": 1.9, "slope_cm-1_per_GPa": 3.5, "kinetic_energy_and_motion": "Sb 72%, La 23%"}, {"frequency_cm-1": 124, "symmetry": "B1u", "allowed_in": "neither Raman nor infrared", "gruneisen_parameter": 2.5, "slope_cm-1_per_GPa": 4.8, "kinetic_energy_and_motion": "Sb 63%, La 30%"}, {"frequency_cm-1": 125, "symmetry": "E2g", "allowed_in": "Raman", "gruneisen_parameter": 1.9, "slope_cm-1_per_GPa": 3.7, "kinetic_energy_and_motion": "Sb 83%, La 17%"}, {"frequency_cm-1": 130, "symmetry": "E1u", "allowed_in": "infrared", "gruneisen_parameter": 2.0, "slope_cm-1_per_GPa": 4.1, "kinetic_energy_and_motion": "Sb 61%, La 39%"}, {"frequency_cm-1": 134, "symmetry": "E1g", "allowed_in": "Raman", "gruneisen_parameter": 2.2, "slope_cm-1_per_GPa": 4.5, "kinetic_energy_and_motion": "La 54%, Sb 46%"}, {"frequency_cm-1": 136, "symmetry": "A1g", "allowed_in": "Raman", "gruneisen_parameter": 1.3, "slope_cm-1_per_GPa": 2.8, "kinetic_energy_and_motion": "Sb 97%"}, {"frequency_cm-1": 142, "symmetry": "B2g", "allowed_in": "neither Raman nor infrared", "gruneisen_parameter": 1.8, "slope_cm-1_per_GPa": 4.0, "kinetic_energy_and_motion": "Sb 57%, La 43%"}, {"frequency_cm-1": 147, "symmetry": "A2u", "allowed_in": "infrared", "gruneisen_parameter": 2.5, "slope_cm-1_per_GPa": 5.6, "kinetic_energy_and_motion": "Ti 79%, Sb 19%; stretches Ti–Sb"}, {"frequency_cm-1": 149, "symmetry": "B2u", "allowed_in": "neither Raman nor infrared", "gruneisen_parameter": 1.5, "slope_cm-1_per_GPa": 3.5, "kinetic_energy_and_motion": "Sb 58%, La 42%"}, {"frequency_cm-1": 150, "symmetry": "E1u", "allowed_in": "infrared", "gruneisen_parameter": 1.6, "slope_cm-1_per_GPa": 3.6, "kinetic_energy_and_motion": "Sb 53%, La 47%"}, {"frequency_cm-1": 150, "symmetry": "A2g", "allowed_in": "neither Raman nor infrared", "gruneisen_parameter": 2.0, "slope_cm-1_per_GPa": 4.8, "kinetic_energy_and_motion": "Sb 54%, La 46%"}, {"frequency_cm-1": 152, "symmetry": "E2g", "allowed_in": "Raman", "gruneisen_parameter": 1.3, "slope_cm-1_per_GPa": 3.0, "kinetic_energy_and_motion": "Sb 60%, La 40%"}, {"frequency_cm-1": 212, "symmetry": "E2u", "allowed_in": "neither Raman nor infrared", "gruneisen_parameter": 1.75, "slope_cm-1_per_GPa": 5.7, "kinetic_energy_and_motion": "Ti 90%; stretches Ti–Sb"}, {"frequency_cm-1": 224, "symmetry": "E1u", "allowed_in": "infrared", "gruneisen_parameter": 1.19, "slope_cm-1_per_GPa": 4.1, "kinetic_energy_and_motion": "Ti 81%, Sb 18%; stretches Ti–Sb"}, {"frequency_cm-1": 225, "symmetry": "B1u", "allowed_in": "neither Raman nor infrared", "gruneisen_parameter": 1.47, "slope_cm-1_per_GPa": 5.1, "kinetic_energy_and_motion": "Ti 90%; stretches Ti–Sb"}], "bulk_modulus_GPa": 65, "percent_change_of_axes_for_1_percent_of_volume": {"a": 0.32, "c": 0.35}}, "structure": {"cell": {"a": 9.566, "c": 6.278}, "sites": [["La", "6g", 0.3819, 0, 0.25], ["Ti", "2b", 0, 0, 0], ["Sb", "4d", "1/3", "2/3", 0], ["Sb", "6g", 0.7518, 0, 0.25]], "relaxed_in": "r²SCAN+rVV10", "starting_structure": "a calculated one from the Materials Project"}, "ground_state": {"method": "r²SCAN+rVV10", "program": "dft", "energy_above_hull_meV_per_atom": 0, "magnetic_order": "none"}, "notes_on_the_results": {"notes": ["If it's really a metal, free electrons largely hide the infrared lines.", "A separate calculation of its harmonic spectrum, by frozen waves, found no imaginary mode at its own wavevectors."]}, "run_times": {"this_property": ["r²SCAN+rVV10 relaxation in a fixed cell, 5 runs (18 atoms, 216 k-points): from 29 s (2 steps) to 63 s (4 steps) on 16 vCPUs (Intel Xeon), summing to 3.3 min.", "r²SCAN+rVV10 finite-difference Γ-point phonons with their ground state, 3 runs (18 atoms, 216 k-points): 13 to 16 min each on 16 vCPUs (Intel Xeon), summing to 44 min.", "Together these used 13 vCPU-hours."]}}